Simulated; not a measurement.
{"fragment": "I", "formula": "I", "covered_by": "tmm*, 3 in the cell, or 2.9 a nm²", "abbreviations": {"tmm": "trimethylenemethane, C4H6"}, "face": "Ru(0001)", "about": "Part of a network of reactions for the thermal atomic layer deposition of Ru on itself. The slab was cut from the crystal at rev-vdW-DF2's lattice (a = 2.711, c = 4.276 Å), and is 6.4 Å thick, with its lowest 50% of atoms held. In rev-vdW-DF2's tests of this slab with Cl, CO and an adatom, a finer k-mesh than the energies' moved an energy of adsorption by up to 0.01 eV (0.5%), a wider cell (where the site was the same) by 0.01 eV (0.6%), and more held layers by 0.07 eV (3.3%), where the percentages are of those energies' mean size.", "method": "Plane-wave PAW DFT in our DFT code. rev-vdW-DF2 made the structures and vibrations, from starts that learned potentials proposed, and r²SCAN+rVV10, optB88-vdW and RPBE are single points on those structures. optB88-vdW is close kin to rev-vdW-DF2, so their agreement shows little. RPBE has no dispersion, so it binds large fragments too weakly, to the slab and to each other. A star marks what is adsorbed. Energies are electronic, with no zero-point energy unless they say so. PET-MAD ran with D3 dispersion. The slab is Ru64, with its lowest 32 atoms held, in a cell of 1.02 nm² by 22.5 Å, with a dipole correction. Its k-mesh is 2×2 shifted for structures and 3×3 shifted for energies, which are extrapolated from a Gaussian smearing of 0.2 eV. Each energy had a search for lower electronic states. rev-vdW-DF2's also tested for a magnet, and the other methods have spin only where it found one. In a bond or a structure the slab's atoms are marked (s) and the layer's (l), and z is from the slab's highest atom under the layer alone. Atoms count as bonded within 1.22 times the sum of their covalent radii plus 0.1 Å, and hollows of different stacking aren't told apart. Wavenumbers are with the slab held still, so by the reduced mass the stretch of a bond to one of its atoms is too low, by up to about half where that atom is much the lighter. The layer is held still too, so the stretch of a heavy atom's bond to one of its light atoms can be several times too low. The layer's copies are spectators, and whatever the equation names is added to them. Every structure has that same count, which stay whole on the slab but are arranged anew, and its energy is taken against the layer alone, as its own search arranged it, which needn't be the lowest way. What is added can squeeze the spectators into the rest of a small cell, which can cost more than on a wide face at this coverage. Only a metal atom that is added, bare or in a complex, may bond to spectators, and not if one of its ligands is their like. Any other bond to one counts as another species, and so as another step. Whether such a layer would form, or last at a process's temperature, isn't tested here.", "the_layer_alone_in_rev-vdW-DF2": {"copies_by_their_bonds": {"C to 1 Ru (×3)": 2, "C to 1 Ru (×4)": 1}}, "known_errors": ["Against 9 binding energies of H, O and small molecules on Ru, Rh and Ir, derived from measurements, the mean absolute error was 0.33 eV (29% of the mean size) in rev-vdW-DF2, 0.49 (43%) in r²SCAN+rVV10, 0.33 (29%) in optB88-vdW and 0.29 (25%) in RPBE. In rev-vdW-DF2, all of them were too strong. RPBE's error is mostly that of NH₃ and two alkanes, which it binds too weakly or not at all. In rev-vdW-DF2, 7 differences between them of over 0.2 eV (0.61 on average) were 25% off, and 100% had the right sign. So rev-vdW-DF2 missed our pass mark (0.2 eV and 25%, with differences under 50% off and 85% right in sign). Trends between faces are barely tested. No measured case had a halogen, a precursor or a large ligand, or was on Mo or a compound.", "That check is of clean faces. Among spectators only two values were checked, water's binding among O on Ru and CO's barrier to burning among O on Rh (with 0.44 of a layer, against the measured 0.5), and the mean absolute error was 0.18 eV (20% of the mean size) in rev-vdW-DF2, 0.33 (37%) in r²SCAN+rVV10, 0.18 (21%) in optB88-vdW and 0.27 (30%) in RPBE. These are too few for a pass.", "A lower arrangement may exist. A fragment that is no step's reactant has seldom had such a start.", "Of 161 random states and tops on covered faces, a search twice as long from another seed found one lower by over 0.1 eV for 29 (18%), by 1.12 eV at most, and only a higher one for 25. It found one for 1 of the 2 that had none.", "In 14 random cases with no spin in the narrower cells, VASP's r²SCAN+rVV10 gave the saddles' heights over their two ends within 0.008 eV of this program's on average (1.0% of their mean size), and 0.04 eV at worst."], "search": "The learned potential PET-MAD relaxed 72 starts, and then 32 changes to the lowest. Some were set aside, as it bonded to a spectator (1 start). Another learned potential relaxed the lowest again. DFT relaxed 5 of the proposed structures.", "reaction": "I(g) → I*", "its_energy_eV": {"covered": {"rev-vdW-DF2": -3.13, "r²SCAN+rVV10": -3.43, "optB88-vdW": -3.03, "RPBE": -1.94, "range": "1.49 eV, 52% of their mean size (0.40 eV without RPBE)", "signs": "agree"}, "clean": {"rev-vdW-DF2": -3.7, "r²SCAN+rVV10": -3.9, "optB88-vdW": -3.61, "RPBE": -2.98}}, "rise_from_the_clean_face_eV": {"rev-vdW-DF2": 0.57, "r²SCAN+rVV10": 0.47, "optB88-vdW": 0.58, "RPBE": 1.04, "range": "0.57 eV, 86% of their mean size (0.11 eV without RPBE)", "signs": "agree"}, "in_rev-vdW-DF2": {"bonded": "I to 3 Ru", "bonded_on_the_clean_face": "I to 3 Ru", "bonds_to_the_slab_Å": {"I1–Ru(s)": [2.78, 2.78, 2.78]}, "bader_charge_e": -0.24, "work_function_eV": {"the_layer_alone": 4.04, "with_it": 4.1}, "wavenumbers_cm-1": "59 60 118", "to_the_nearest_spectators_Å": ["I1–H(l) 3.41", "I1–H(l) 3.42", "I1–H(l) 3.43"], "structure_Å": "I1 0.00 0.00 2.26; Ru(s) -1.34 -0.80 -0.05; Ru(s) -0.02 1.56 -0.05; Ru(s) 1.36 -0.76 -0.05; H(l) 1.17 -3.20 2.37; H(l) -3.37 0.60 2.37; H(l) 2.20 2.63 2.37"}, "run_times": ["a search for a fragment's layers with the learned potential PET-MAD (124 atoms): 1,843 s on 16 vCPUs (AMD EPYC).", "anneals by molecular dynamics, and relaxations with a learned potential, and not DFT (94 atoms): 102 s on one shared H100.", "relaxations with a learned potential, and not DFT, 2 runs (94 to 95 atoms): 1 to 2 s each on one shared H100.", "rev-vdW-DF2 relaxation of a slab in our DFT code, 9 runs (94 to 95 atoms): 52 to 300 s each on 16 vCPUs (AMD EPYC, Intel Xeon).", "rev-vdW-DF2 single point on a slab in our DFT code, with a search for lower electronic states, 4 runs (94 to 95 atoms): 39 to 573 s each on 16 vCPUs (AMD EPYC, Intel Xeon).", "a search for a fragment's poses with the learned potential PET-MAD (65 atoms): 50 s on 16 vCPUs (AMD EPYC).", "a search for a fragment's poses among spectators with the learned potential PET-MAD (95 atoms): 302 s on 16 vCPUs (Intel Xeon).", "r²SCAN+rVV10 single point on a slab in our DFT code, with a search for lower electronic states, 2 runs (94 to 95 atoms): 169 to 462 s each on 16 vCPUs (AMD EPYC, Intel Xeon).", "optB88-vdW single point on a slab in our DFT code, with a search for lower electronic states, 2 runs (94 to 95 atoms): 57 to 66 s each on 16 vCPUs (AMD EPYC, Intel Xeon).", "RPBE single point on a slab in our DFT code, with a search for lower electronic states, 2 runs (94 to 95 atoms): 52 to 89 s each on 16 vCPUs (Intel Xeon).", "rev-vdW-DF2 force constants of an adsorbate by finite differences in our DFT code (95 atoms): 239 s on 16 vCPUs (Intel Xeon)."]}